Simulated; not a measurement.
{"formula": "Nb6FeCo", "space_group": "Pm-3", "property": "orbital make-up of the electronic states", "method": {"name": "r²SCAN, with Löwdin's projections of the states", "program": "our DFT code", "known_error": "In our tests on 61 crystals, our DFT code and VASP agreed within 0.05 eV on a centre and 1 point on a share nine times in ten, but another choice of orbitals often changes a share by 10 to 60% of itself, and typically moves a centre by 0.1 eV, or by 0.3 for an early metal's d and 0.7 for a metal's p."}, "notes": ["Our DFT code projects the states on free atoms' orbitals, made orthogonal by Löwdin's method, and our own script averages over energy, so counts and shares are approximate.", "A shell's centre is the mean energy of the middle 80% of its filled states, over all its element's atoms, and its marks are the means around their 10% and 90% points. Its count includes its share of the bonds, so a formally empty shell has one too.", "Energies are from the Fermi level, and states are counted down to −12 eV, or −17 for Nb 4d. A shell may have gaps between its marks, so its centre is a mean and needn't be a level. Weight in a distant band can pull a mark far out, and the centre too.", "Densities of states are of both spins, and are converged to about 5%, except beside narrow peaks and in dips. Those at the Fermi level are averaged over about 0.1 eV, so beside a steep edge they take in its tail.", "The rest of the states lies in shells that aren't named, such as most elements' outer s, or in no orbital, as between the atoms. Most metals' empty p shells aren't projected on, so their neighbours' counts and shares take in part of that weight.", "The remaining notes are on the crystal's structure and ground state.", "r²SCAN puts the magnetic metals Cr, Fe and Co too low in energy beside many of their compounds, so one that has been made can seem unstable, most of all where that element is among its competing phases.", "r²SCAN can give a metal moments that are too large, or that the real one lacks, and can choose the wrong order."], "values": {"filled_shells": {"Nb 4d": {"electrons_per_atom": 4.3, "centre_eV": -2.09, "lower_mark_eV": -3.9, "upper_mark_eV": -0.6}, "Co 3d": {"electrons_per_atom": 7.7, "centre_eV": -2.25, "lower_mark_eV": -3.5, "upper_mark_eV": -0.8}, "Fe 3d": {"electrons_per_atom": 6.6, "centre_eV": -2.51, "lower_mark_eV": -3.8, "upper_mark_eV": -0.6}}, "states_at_the_fermi_level_per_eV_per_atom": 0.92, "mean_states_per_eV_per_atom_in_ranges_from_the_fermi_level": {"−1.5 to 0 eV": 1.23, "−0.3 to 0 eV": 0.74, "0 to 0.3 eV": 0.81, "0 to 1.5 eV": 0.94}, "shares_at_the_fermi_level_percent": {"Nb 4d": 66, "Fe 3d": 12, "Co 3d": 11, "the rest": 11}, "states_at_the_fermi_level_per_eV_per_atom_of_its_element": {"Nb 4d": 0.81, "Co 3d": 0.83, "Fe 3d": 0.87}}, "structure": {"cell": {"a": 5.087}, "sites": [["Nb", "6f", 0.25, 0, 0.5], ["Co", "1a", 0, 0, 0], ["Fe", "1b", 0.5, 0.5, 0.5]], "relaxed_in": "r²SCAN", "starting_structure": "a guess, made by putting other elements into a structure that a learned potential had relaxed, and scaling its cell"}, "ground_state": {"method": "r²SCAN", "program": "our DFT code", "energy_above_hull_meV_per_atom": 64, "magnetic_order": "antiferromagnetic"}, "notes_on_the_results": {"notes": ["Within 1.5 eV of the Fermi level the density of states, per eV and atom and averaged over about 0.1 eV, is highest (1.67) at −1.45 eV. Within 1.5 eV of the Fermi level it is lowest (0.60) at −0.25 eV."]}, "run_times": {"this_property": ["Our DFT code, r²SCAN single point with density of states (16 atoms, 6×6×6 k-mesh, 11×11×11 k-mesh for the density of states, spin-polarised): 54 s on 16 vCPUs (AMD EPYC)."]}}